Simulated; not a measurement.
{"formula": "Ba2Ag4AuGa3", "space_group": "P-4m2", "property": "electric field gradients and quadrupole couplings", "method": {"name": "r²SCAN", "program": "dft", "known_error": "These runs use's own PAW data, which differ from the ground state's."}, "notes": ["The gradients are for atoms at rest. Vzz is the tensor's principal value of largest size. A coupling is the size of eQVzz/h, for the isotope's tabulated quadrupole moment Q (Stone, IAEA, INDC(NDS)-0833, 2021). A site's number counts its element's sites in the structure's order.", "Spin–orbit coupling is left out, which can move the gradients at and beside Au. In our tests it moved some heavy elements' by next to nothing, and Bi's in Bi₂Se₃ by over half."], "values": {"sites": {"Ba": {"Vzz_1e21_V_per_m2": 2.03, "asymmetry": 0.26, "isotope": "137Ba", "quadrupole_coupling_size_MHz": 11.6, "highest_NQR_line_MHz": 5.86}, "Ag1": {"Vzz_1e21_V_per_m2": 8.4, "asymmetry": 0.0}, "Ag2": {"Vzz_1e21_V_per_m2": 7.37, "asymmetry": 0.0}, "Ag3": {"Vzz_1e21_V_per_m2": -3.23, "asymmetry": 0.63}, "Au": {"Vzz_1e21_V_per_m2": 16.0, "asymmetry": 0.0, "Vzz_axis": "along c", "isotope": "197Au", "quadrupole_coupling_size_MHz": 211, "highest_NQR_line_MHz": 106}, "Ga1": {"Vzz_1e21_V_per_m2": -6.11, "asymmetry": 0.0, "isotope": "69Ga", "quadrupole_coupling_size_MHz": 25.3, "highest_NQR_line_MHz": 12.6}, "Ga2": {"Vzz_1e21_V_per_m2": -0.78, "asymmetry": 0.46, "isotope": "69Ga", "quadrupole_coupling_size_MHz": 3.22, "highest_NQR_line_MHz": 1.66}}}, "structure": {"cell": {"a": 4.752, "c": 10.532}, "sites": [["Ba", "2g", 0, 0.5, 0.2573], ["Ag", "1a", 0, 0, 0], ["Ag", "1b", 0.5, 0.5, 0], ["Ag", "2g", 0, 0.5, 0.6362], ["Au", "1c", 0.5, 0.5, 0.5], ["Ga", "1d", 0, 0, 0.5], ["Ga", "2g", 0, 0.5, 0.8882]], "relaxed_in": "r²SCAN", "starting_structure": "a calculated one from the Alexandria database"}, "ground_state": {"method": "r²SCAN", "program": "dft", "energy_above_hull_meV_per_atom": 84, "magnetic_order": "none"}, "notes_on_the_results": {"notes": ["By Löwdin's projections in the DFT code, Au's d orbitals hold 9.74 electrons, and dxy + dx²−y² − (dxz + dyz)/2 − dz² is −0.01, with z along the axis of Vzz. These counts move charge from anions to cations, so they compare only between sites with like neighbours, and to about 0.03 electron. A positive imbalance makes Vzz more positive, but uneven p orbitals, which aren't counted, often outweigh it.", "The gradient at Au is less sure than the known error says. Those of linear gold(I) were 11 to 38% too small, and those of square-planar gold(III) up to 1.9 mm/s off, most of all where the measured one is near zero.", "At Ba, Ag1, Ag2, Ag3, Ga1 and Ga2, a coarser mesh of k-points may change the gradient by up to a quarter, or by 0.04 × 10²¹ V/m² where it is small."]}, "run_times": {"this_property": ["r²SCAN single point with electric field gradients (10 atoms, 1,620 k-points): 2.8 min on 4 vCPUs (Intel Xeon).", "r²SCAN single point with electric field gradients on a coarser k-mesh as a check (10 atoms, 768 k-points): 39 s on 4 vCPUs (Intel Xeon).", "r²SCAN single point (10 atoms, 384 k-points): 36 s on 4 vCPUs (AMD EPYC).", "Together these used 16 vCPU-minutes."]}}